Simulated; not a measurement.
{"material": "amorphous SiO₂/largely crystalline HfO₂ with an oxide layer of Na", "family": "dipole layers between amorphous silica and largely crystalline hafnia", "design": {"dopant": "Na", "codopant": null, "share": 50}, "added_cations_1e14_per_cm2": {"Na": 7.26}, "method": "Learned potentials made this structure. NEP89 quenched the two films, and PET-MAD relaxed them, and then, with every mass set to 25 u, melted the middle of the stack at 5000 K, held it at 3200 K for 4.5 ps, cooled it to 1400 K in 9 ps and then to 100 K, and relaxed it. r²SCAN in our DFT code at 500 eV (PAW, Γ point, dipole correction) then relaxed it for up to 12 steps, towards 0.12 eV/Å. Atoms tagged 0 stayed where the potentials put them, and those tagged 2 moved as one body. The undoped stacks' and crystalline oxides' values were calculated beforehand in our DFT code, with the same PAW files. A threshold shift is the vacuum step of a blank, which is the same stack with a layer of HfO₂, less this stack's. Each film's order is measured by the strongest Bragg peak of its outermost 12 cations, which is 1 in a perfect crystal. With only that many atoms, even a glass has a sizeable peak by chance. They are mostly atoms that are held during the melt, so either film can be less ordered nearer the layer. A cell counts only if a chain of bonds to oxygen joins the silica to the hafnia. By our own rule, a bond is within 1.25 times the sum of two covalent radii, or 3.1 Å for Ag, Cd, Hg, Tl, Pb, Bi and Po. This test wasn't applied to the blank's cells, or to those of the check against measurements.", "check_against_measurements": {"summary": "This method missed its check against measured shifts twice. At first, against the stack with no layer, only three of La, Al, Y, Mg and Sc had the right sign, where four were asked. The blank was brought in after that, and Ti, Ta, Sr and three lanthanides were tried, the last with Y standing in for them in the melt. Differences between layers were then 0.32 V off (root mean square), where 0.25 was allowed and predicting no change gives 0.44. Against the blank, ten of the 11 shifts were too negative, and two of the three measured as positive weren't reproduced. The most negative shift was about twice the largest reported for it, and for the four new elements with negative measured shifts, differences were no better than predicting none. So the check supports a large change's direction, and not its size. Most measured doses are unknown, and two values are inferred from abstracts. The other elements, and the gap, thickness and energy, are unchecked.", "properties": {"threshold shift": {"bar": "missed, with differences between layers 0.32 V off, where 0.25 was allowed and predicting no change gives 0.44, and two of three measured positive shifts not reproduced", "least_change_taken_as_resolved": "0.75 V"}}}, "limits": "There is no silicon channel, gate metal or fixed charge, and the layer was put at the interface by hand. The potentials have no explicit long-range electrostatics. PET-MAD's energies favour large dipoles more than r²SCAN's do, so it probably exaggerates differences between layers. The slab's free faces can set its gap. The melt's height is fixed by an assumed volume for each oxide, which the added thickness mostly repeats.", "zero_of_the_shifts": "The blank only adds HfO₂ to HfO₂, which should shift nothing, yet its vacuum step lies 0.26 ± 0.05 V from that of the stack with no layer, for an unknown cause. So the zero of these shifts is unsure by about that much, and those from the blank were mostly more negative than the measured ones.", "cells": 127, "threshold_shift_V": {"mean": -1.595, "standard_error": 0.097}, "added_thickness_angstrom": {"mean": 1.548, "standard_error": 0.028}, "slab_gap_r2SCAN_plus_HSE06_opening_eV": {"mean": 4.45, "standard_error": 0.059}, "energy_per_cation_from_crystalline_oxide_eV": {"mean": -1.287, "standard_error": 0.03}, "single_cells_shifts_V": [-1.17, -1.69, -1.22, -1.38, -2.67, -1.45, -1.53, -1.72, -0.77, -1.98, -1.91, -1.71, -2.62, -0.15, -0.75, -2.98, -2.54, -2.02, -1.59, -1.39, -0.16, -1.19, -0.93, -1.56, -0.96, -0.87, -3.54, -1.38, -2.16, -2.09, 0.94, -4.66, -0.72, -1.99, -0.94, -1.73, -1.78, -1.31, -3.57, -2.29, -0.51, -2.15, -2.11, -0.48, -1.74, -0.94, -1.84, -0.69, -1.13, -3.04, -0.67, -2.09, -1.75, -2.15, -1.45, -1.67, -2.55, -1.21, -3.12, -2.14, -4.17, -1.7, -0.92, -1.7, -2.73, -1.82, -3.21, -2.05, -1.12, 0.14, -0.67, 0.3, 0.52, -1.64, -2.62, -1.11, -1.33, -3.91, -3.26, -0.92, -2.39, -0.02, -2.36, -2.69, -0.53, -3.67, -2.69, -0.32, -2.84, -1.39, -0.93, -0.22, -0.35, -0.96, -0.42, -1.25, -1.64, -0.69, -0.89, -2.04, -2.48, 0.06, -4.89, -0.02, -1.86, -2.05, -3.75, -0.93, -2.83, -3.77, -1.45, -0.98, -1.71, -2.45, -0.33, -2.49, -0.77, -1.03, -0.77, -1.3, -0.53, -0.03, -1.39, -1.57, -1.65, 0.52, -0.39], "report": "Means over 127 cells, each ± its standard error. Learned potentials melted, quenched and relaxed them, and r²SCAN relaxed their middles further.\nLeft out: 1 because an atom of the melt reached an outer face.\nThreshold shift from the blank: −1.60 ± 0.10 V. Single cells scatter by 1.09 V, with quartiles of −2.15, −1.56 and −0.90 V.\nThat is a dipole of −0.58 ± 0.04 D for each added cation, counted positive where the hafnia's side is positive.\nFrom the stack with no layer, the shift would be −1.33 ± 0.10 V. The check against measurements didn't settle which zero is better.\nFormal ionic charges on the same atoms, with no electronic screening, would give −2.02 ± 0.31 V from the blank.\nIn 4 of the cells, HSE06 at fixed atoms moves the shift by +0.00 ± 0.01 V. That isn't included.\nNo measured shift was compared for Na.\nNa: effective coordination number 4.0, with Na–O bonds of 2.36 Å. Of its oxygens, 60% also bind Si and 54% Hf. Its depths have a standard deviation of 2.3 Å.\nAgainst the stack with no layer, Si–O–Si bridges change by −0.3 ± 0.2 a cell, and oxygens on just one Si by +0.9 ± 0.4. Against the blank, whose HfO₂ itself opens about two bridges, they change by +1.7 ± 0.2 and −3.2 ± 0.4.\nIn 2 of the 127 cells in the mean, cutting 3 bonds or fewer would part the two films. The other 125 have a mean shift of −1.56 ± 0.09 V.\nThe outermost cations' strongest Bragg peak has a median of 1.00 in the hafnia and 0.58 in the silica.\nThickness added to the stack with no layer: +1.55 ± 0.03 Å. The melt was held 1.60 Å taller, by an assumed 22.1 Å³ for each added cation with its oxygen, so this thickness mostly repeats an input.\nGap of the whole slab: 4.45 ± 0.06 eV, against 5.09 in the blank. It is r²SCAN's mean of 3.47 eV, plus the 0.98 eV that HSE06 adds in 4 of the cells.\nIn r²SCAN the highest filled state lies 94% on O, with 28% in the two unmelted outer layers. In r²SCAN the lowest empty state lies 57% on O, 19% on Hf, 16% on Si, 8% on Na, with 58% in the two unmelted outer layers. A state's shares are as our DFT code divides it among the atoms, and another division would give other shares.\nEnergy to take in a cation from Na₂O (space group 225, relaxed in r²SCAN in VASP): −1.29 ± 0.03 eV. It includes what the fast quench leaves in the glass.\nr²SCAN's root mean square force on the melted atoms was 0.31 eV/Å before it relaxed them. The largest force left in a cell has a median of 0.10 eV/Å, and is at most 2.00.", "run_times": ["melt and quench of 2 cells with the learned potential PET-MAD, 64 runs (156 atoms): 2,113 to 5,849 s each on 4 vCPUs (AMD EPYC, Intel Xeon).", "r²SCAN relaxation in our DFT code, 127 runs (156 atoms): 108 to 734 s each on 16 vCPUs (AMD EPYC, Intel Xeon).", "HSE06 single point in our DFT code, 4 runs (156 atoms): 373 to 751 s each on 16 vCPUs (AMD EPYC, Intel Xeon)."]}